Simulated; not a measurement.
{"formula": "Mn5Sn(PO4)6", "space_group": "P1", "property": "Bader charges", "method": {"name": "r²SCAN+U (U = 1.7 eV on Mn), with Bader's analysis of the density", "program": "our DFT code", "known_error": "In our tests on over 100 crystals, our DFT code's and VASP's mean charges of an element differed by 0.01 e in the median, and by about 0.3 e at most, in perchlorates, where our DFT code's match a calculation with all the electrons."}, "notes": ["Sites are numbered by element in the order of the structure's list, and are given only where an element's atoms differ by 0.05 e or more.", "A Bader charge is not an oxidation state: in a salt it's usually smaller, and in an alloy it also counts how the atoms share the space.", "Our own script averages the atoms' charges, and gives any maximum of the density on a bond between two like atoms of a non-metal or metalloid to those atoms.", "The values leave out spin–orbit coupling.", "The remaining notes are on the crystal's structure and ground state.", "In our tests on oxides of divalent Mn or Ni, the gap in r²SCAN with a U was mostly too narrow, by up to 1.8 eV.", "r²SCAN+U can choose the wrong magnetic order, or give one to a crystal that really has none.", "With a U, an order of the d orbitals can distort a crystal far more than it really does."], "caution": "The crystal's structure or ground state is in some doubt; see the notes after the results.", "values": {"mean_charges_e": {"Mn": 1.88, "Sn": 2.75, "P": 3.9, "O": -1.48}, "charges_of_unlike_sites_e": {"Mn1": 1.99, "Mn2": 1.64, "Mn3": 2.15, "Mn4": 1.99, "Mn5": 1.63, "O1": -1.5, "O2": -1.43, "O3": -1.49, "O4": -1.43, "O5": -1.54, "O6": -1.42, "O7": -1.47, "O8": -1.48, "O9": -1.42, "O10": -1.47, "O11": -1.41, "O12": -1.53, "O13": -1.41, "O14": -1.5, "O15": -1.54, "O16": -1.48, "O17": -1.5, "O18": -1.51, "O19": -1.5, "O20": -1.48, "O21": -1.51, "O22": -1.54, "O23": -1.5, "O24": -1.49}, "mean_basin_volumes_Å3": {"Mn": 9.0, "Sn": 9.6, "P": 2.8, "O": 15.3}}, "structure": {"cell": {"a": 8.506, "b": 8.508, "c": 8.564, "alpha": 61.09, "beta": 60.25, "gamma": 60.05}, "sites": [["Mn", "1a", 0, 0, 0], ["Mn", "1a", 0.1367, 0.5736, 0.1392], ["Mn", "1a", 0.2854, 0.1375, 0.2853], ["Mn", "1a", 0.4891, 0.5041, 0.4982], ["Mn", "1a", 0.6387, 0.0837, 0.6319], ["Sn", "1a", 0.7823, 0.6393, 0.7855], ["P", "1a", 0.1011, 0.8254, 0.6783], ["P", "1a", 0.1887, 0.3184, 0.5901], ["P", "1a", 0.3871, 0.8255, 0.0981], ["P", "1a", 0.5993, 0.3037, 0.9029], ["P", "1a", 0.6739, 0.8138, 0.3949], ["P", "1a", 0.8942, 0.3163, 0.1878], ["O", "1a", 0.0262, 0.5073, 0.6133], ["O", "1a", 0.0637, 0.3254, 0.2052], ["O", "1a", 0.0855, 0.8138, 0.8706], ["O", "1a", 0.1413, 0.0029, 0.5155], ["O", "1a", 0.1556, 0.1445, 0.7494], ["O", "1a", 0.2062, 0.3259, 0.3965], ["O", "1a", 0.2188, 0.815, 0.0813], ["O", "1a", 0.2477, 0.6377, 0.6462], ["O", "1a", 0.3278, 0.0082, 0.1378], ["O", "1a", 0.383, 0.3171, 0.5645], ["O", "1a", 0.4015, 0.3203, 0.0693], ["O", "1a", 0.4553, 0.6434, 0.2418], ["O", "1a", 0.5178, 0.0002, 0.3301], ["O", "1a", 0.5476, 0.8465, 0.899], ["O", "1a", 0.5818, 0.2871, 0.7439], ["O", "1a", 0.6195, 0.6384, 0.4772], ["O", "1a", 0.6221, 0.4933, 0.8497], ["O", "1a", 0.6909, 0.8399, 0.5541], ["O", "1a", 0.729, 0.3158, 0.3784], ["O", "1a", 0.7619, 0.1311, 0.9626], ["O", "1a", 0.849, 0.4984, 0.0243], ["O", "1a", 0.8685, 0.7839, 0.2372], ["O", "1a", 0.9001, 0.8455, 0.6961], ["O", "1a", 0.9447, 0.1353, 0.1551]], "relaxed_in": "r²SCAN+U (U = 1.7 eV on Mn)", "starting_structure": "a calculated one from the Materials Project"}, "ground_state": {"method": "r²SCAN+U", "program": "our DFT code", "energy_above_hull_meV_per_atom": 42, "magnetic_order": "ferrimagnetic"}, "notes_on_the_results": {"notes": ["The remaining notes are on the crystal's structure and ground state.", "The crystal's relaxation began in space group R3 with 36 atoms in the primitive cell, and didn't keep that symmetry."]}, "run_times": {"this_property": ["Our DFT code, r²SCAN+U single point with Bader charges (36 atoms, 120 k-points, spin-polarised): 3.8 min on 16 vCPUs (AMD EPYC)."]}}